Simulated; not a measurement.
{"formula": "Ba4Gd2Cd3S10", "space_group": "Cmc2_1", "property": "effective masses", "method": {"name": "r²SCAN+rVV10 without spin–orbit coupling or phonons, as the bare bands' conductivity masses, averaged over each edge's carriers at 300 K", "program": "The DFT code and BoltzTraP2 26.3.1", "known_error": "We have no test on magnets, whose masses depend strongly on the functional."}, "notes": ["A carrier's mass is the harmonic mean over directions.", "The distance to the next band is the least at one k-point, among the states within 0.1 eV of the edge.", "Spin–orbit coupling on its heavy atoms can change the masses markedly.", "The moments are held in their order, which a real crystal may have lost at 300 K. Another order, even of nearly the same energy, can halve or double a heavy mass.", "The remaining notes are on the crystal's structure and ground state.", "The gap in r²SCAN+rVV10 is typically 20 to 30% too narrow, by our tests.", "r²SCAN+rVV10 can choose the wrong magnetic order, or give one to a crystal that really has none."], "caution": "The crystal's structure or ground state is in some doubt; see the notes after the results.", "structure": {"cell": {"a": 4.17, "b": 17.93, "c": 26.639}, "sites": [["Ba", "4a", 0, 0.0757, 0], ["Ba", "4a", 0, 0.0971, 0.1822], ["Ba", "4a", 0, 0.3369, 0.9538], ["Ba", "4a", 0, 0.3397, 0.2349], ["Gd", "4a", 0, 0.004, 0.3432], ["Gd", "4a", 0, 0.4196, 0.0974], ["Cd", "4a", 0, 0.2813, 0.5748], ["Cd", "4a", 0, 0.3369, 0.8052], ["Cd", "4a", 0, 0.3435, 0.3874], ["S", "4a", 0, 0.076, 0.6653], ["S", "4a", 0, 0.0917, 0.5272], ["S", "4a", 0, 0.1523, 0.8332], ["S", "4a", 0, 0.1578, 0.3617], ["S", "4a", 0, 0.2662, 0.1116], ["S", "4a", 0, 0.2865, 0.7207], ["S", "4a", 0, 0.2926, 0.4752], ["S", "4a", 0, 0.4265, 0.5902], ["S", "4a", 0, 0.4819, 0.7758], ["S", "4a", 0, 0.4888, 0.4145]], "relaxed_in": "r²SCAN+rVV10", "starting_structure": "a calculated one from the Materials Project"}, "values": {"electron_mass_mₑ": 0.56, "electron_masses_by_direction_mₑ": {"along a": 0.37, "along c": 0.56, "along b": 1.2}, "electron_density_of_states_mass_mₑ": 0.62, "effective_density_of_conduction_states_at_300_K_per_cm3": 1.2e+19, "distance_to_the_next_conduction_band_of_its_spin_eV": 0.0, "hole_mass_mₑ": 1.4, "hole_masses_by_direction_mₑ": {"along b": 0.61, "along a": 2.3, "along c": 29}, "hole_density_of_states_mass_mₑ": 2.2, "effective_density_of_valence_states_at_300_K_per_cm3": 8.5e+19, "distance_to_the_next_valence_band_of_its_spin_eV": 0.0}, "ground_state": {"method": "r²SCAN+rVV10", "program": "dft", "energy_above_hull_meV_per_atom": 7, "magnetic_order": "antiferromagnetic", "kind_of_order_is_decided_in_this_method": false}, "notes_on_the_results": {"notes": ["The magnetic cell is twice as large as the crystal's primitive cell. That folds the bands, so the next band can be the same one, brought from another wavevector.", "The remaining notes are on the crystal's structure and ground state.", "The magnetic order is undecided, since the lowest states are too close to rank with confidence."]}, "run_times": {"this_property": ["r²SCAN+rVV10 single point with band energies, 12 runs (76 atoms, 24 k-points, spin-polarised): from 4.0 min (bands at 16 k-points) to 23 min (bands at 104 k-points) on 16 vCPUs (AMD EPYC), summing to 3.7 h.", "BoltzTraP2, band interpolation and Boltzmann transport (76 atoms, 32 bands, 485 irreducible k-points): 9 s on 4 vCPUs (AMD EPYC).", "Together these used 60 vCPU-hours."]}}